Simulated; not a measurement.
{"property": "core-level binding energies and their shifts (XPS)", "surface": "bare NiAl(110)", "species": "MoF6 (molybdenum hexafluoride), adsorbed whole. Its Mo is bonded to 1 Ni of the surface; 4 of its F are each bonded to 1 Al of the surface.", "structure_from": "r²SCAN+rVV10 in our DFT code relaxed it, after a search with a learned potential. It's the lowest structure found in which the adsorbate stays whole, and its reactions, which may lead lower, weren't searched for. In that functional it lies at -3.23 eV from the clean slab and the free adsorbate.", "series": ["Core levels after adsorption of compounds of Mo on bare NiAl(110), changing the ligands", "Core levels after adsorption of the compounds MF6 on bare NiAl(110), changing the central atom M", "Core levels after adsorption of MoF6 on bare silicides and aluminides, changing the compound"], "slab": "The slab was cut from the bulk crystal, with 4 atomic layers. The lowest 2 are held at the bulk's places. Here its cell has 32 Ni, 32 Al, Mo and 6 F in all, on 0.92 nm², which makes 1.08 of the added species per nm².", "definition": "A binding energy is the energy that takes one electron out of that atom's core shell, with the other electrons relaxed and the nuclei held, as in the main line of an X-ray photoelectron spectrum (XPS). It counts from the Fermi level. For a shift from a gas, the clean face's work function is added. A shift is this line less the other, so that a positive one is a higher binding energy. Its initial-state part is the change in the depth of the shell's Kohn–Sham level without a hole, and its final-state part is the rest, which is negative where the hole is better screened. Satellites, multiplets and vibrations are left out.", "method": "Plane-wave PAW DFT in VASP 6.6.1, in r²SCAN, RPBE and PBEsol, all on that one structure, with a cutoff of 450 eV, real-space projectors, Gaussian smearing of 0.15 eV, a Γ-centred 3×3 mesh, and the Coulomb kernel cut off across the vacuum. The PAW files are Ni, Al_GW, Mo_sv and F. Each energy is the difference of two self-consistent total energies, with and without the hole (ΔSCF). The hole is spherical and has no spin, and the rest of the core is frozen. The runs are spin-polarised, with a free moment. The electron goes to the Fermi level. Our own classical correction, for a charge and its mirror image with the calculated dipole, takes out the repulsion of the hole's periodic images. Charges are Bader's, from critic2, and count the hole's own. They're only a rough guide to a shift, since a hole makes its atom's basin swell, and the border between two atoms of one element moves easily. So a species' gain of Bader electrons overstates what the hole draws from the slab, most of all where its atom is bonded to the surface. A bond here is a distance within about 0.4 Å of the sum of two covalent radii.", "scale": "The calculation gives only differences, so each functional is made to match one measured line of each element, which no shift depends on: Mo 3d5/2 at 227.9 eV from the Fermi level in molybdenum (as given by the X-Ray Data Booklet); F 1s at 694.31 eV in HF gas (as given by Beach, 1985); Ni 2p3/2 at 852.8 eV from the Fermi level in NiAl (as given by Hsu et al., 1988); Al 2p3/2 at 72.7 eV from the Fermi level in aluminium (as given by Preobrajenski et al., 2021).", "known_errors": "Our lab check was on faces of metals, clean and with atoms or small molecules. r²SCAN missed 19 measured shifts of the substrate's own top atoms by 0.07 eV on average, or 20% of their mean size (RPBE by 0.06 eV and PBEsol by 0.06 eV), and by 0.1 at most, and had the right sign in 15 of the 15 of 0.2 eV or more. It missed 34 binding energies by 0.20 eV on average, or 0.05% (RPBE by 0.26 eV and PBEsol by 0.27 eV), and by 0.7 at most. In a change of those from one species or surface to another it missed by 0.29 eV, or 23% of the changes' mean size. That met our own marks. It had no case like this one, with such a species on this sort of substrate, so these values' errors may be larger. A transition metal's own line in a compound is less sure: r²SCAN missed 6 measured shifts of Ti, Cr, Fe and Co between gases by 0.45 eV on average, or 18% (HSE06 by 0.30 eV). The scale of Mo and Al is set in a metallic crystal, and carries over to other materials less well. On such scales r²SCAN's binding energies of gases were off from measurements by -0.1 to +0.1 eV for Sn, -1.2 to -0.3 eV for Ti, -1.1 to -0.3 eV for Cr, +0.3 to +0.4 eV for Fe and +0.2 to +0.9 eV for Co (at most 0.3%), and no other element was tested. A distance between such a line and another element's has that error too, and shifts between like compounds should be surer. On the molecules by which we chose the PAW files, r²SCAN's shifts differed on average from those of all-electron PySCF, whose whole core relaxes, by 0.17 eV for Mo (3%; 4 molecules; 0.04 eV in the final-state part alone), 0.03 eV for F (3%; 8 molecules; 0.01 eV in the final-state part alone), 0.08 eV for Ni (8%; 3 molecules; 0.23 eV in the final-state part alone) and 0.15 eV for Al (6%; 6 molecules; 0.09 eV in the final-state part alone). In tests on Al, Cu or Ru, a line moved by 0.02 eV on average and 0.07 at most with the holes twice as far apart, at the same coverage (6 holes, in PBEsol); by 0.01 eV on average and 0.02 at most with a finer k-mesh (6 holes, in PBEsol); by 0.04 eV on average and 0.14 at most with a cutoff of 600 eV and exact projectors (6 holes, in r²SCAN). At the top of a tall species the holes' distance moved one by 0.11 eV. No thicker slab of a metal was tested. No shift of a surface species from a free molecule was checked against measurements, and such a one also has the error of the face's vacuum level. The lines are for this coverage, and include the field of the species in the other cells. In three PBEsol tests outside metals, a quarter of the coverage moved a line by 0.14 to 0.37 eV, or 14 to 27% of the species' change to the vacuum level. A line also depends on its structure: bonds 0.02 Å shorter moved one molecule's Hf 4f by 0.22 eV.", "doubts_on_the_structure": ["It counts as whole, but has 2 Mo–F bonds stretched by over 18%, and so has gone part of the way to a reaction."], "substrate": {"about": "Its own lines are of a hole in a supercell of 128 atoms of the bulk crystal, at the slab's calculated lattice. The scales' crystals have lattices of their own, so even a pure metal's line can differ a little from the one that sets its scale.", "binding_energy_eV": {"Ni 2p3/2": {"r²SCAN": 852.87, "RPBE": 852.87, "PBEsol": 852.87}, "Al 2p3/2": {"r²SCAN": 72.42, "RPBE": 72.48, "PBEsol": 72.46}}, "clean_face's_work_function_eV": {"r²SCAN": 4.83, "RPBE": 4.62, "PBEsol": 4.81}, "work_function_with_the_species_in_r²SCAN_eV": 5.88}, "lines": [{"line": "Mo 3d5/2", "atom": "Mo1", "which_is": "Mo in MoF6, bonded to 6 F, and to Ni of the surface", "atoms_like_it_with_itself": 1, "bond_lengths_ang": {"F": [1.85, 1.87, 2.08, 2.08, 2.21, 2.21], "surface Ni": [2.46]}, "height_over_the_clean_face's_outermost_heavy_atom_ang": 2.2, "doubt": "The atom has a moment, so its measured line is split by the hole's spin, and this is only about the mean of those parts.", "binding_energy_eV": {"r²SCAN": 229.77, "RPBE": 229.87, "PBEsol": 229.95}, "shifts": [{"from": "free MoF6's Mo bonded to 6 F", "eV": {"r²SCAN": -9.08, "RPBE": -8.44, "PBEsol": -8.16}, "initial-state_part_in_r²SCAN_eV": -4.19, "final-state_part_in_r²SCAN_eV": -4.89}], "in_r²SCAN": {"bader_charge_without_and_with_the_hole_e": [2.26, 1.93], "species'_gain_of_bader_electrons_with_the_hole": 1.25, "moment_without_and_with_the_hole_muB": [1.11, 2.1], "correction_for_the_hole's_images_already_included_eV": -0.01}}, {"line": "F 1s", "atom": "F2", "which_is": "F in MoF6, bonded to Mo, and to Al of the surface", "atoms_like_it_with_itself": 2, "bond_lengths_ang": {"Mo": [2.21], "surface Al": [1.78]}, "height_over_the_clean_face's_outermost_heavy_atom_ang": 1.8, "binding_energy_eV": {"r²SCAN": 684.58, "RPBE": 684.52, "PBEsol": 684.66}, "shifts": [{"from": "free MoF6's F bonded to Mo", "eV": {"r²SCAN": -3.74, "RPBE": -3.75, "PBEsol": -3.62}, "initial-state_part_in_r²SCAN_eV": -1.58, "final-state_part_in_r²SCAN_eV": -2.16}], "in_r²SCAN": {"bader_charge_without_and_with_the_hole_e": [-0.83, -0.1], "species'_gain_of_bader_electrons_with_the_hole": 0.52, "correction_for_the_hole's_images_already_included_eV": -0.01}}, {"line": "F 1s", "atom": "F3", "which_is": "F in MoF6, bonded to Mo, and to Al of the surface", "atoms_like_it_with_itself": 2, "bond_lengths_ang": {"Mo": [2.08], "surface Al": [1.82]}, "height_over_the_clean_face's_outermost_heavy_atom_ang": 2.0, "binding_energy_eV": {"r²SCAN": 684.9, "RPBE": 684.85, "PBEsol": 684.99}, "shifts": [{"from": "free MoF6's F bonded to Mo", "eV": {"r²SCAN": -3.42, "RPBE": -3.42, "PBEsol": -3.3}, "initial-state_part_in_r²SCAN_eV": -1.2, "final-state_part_in_r²SCAN_eV": -2.22}], "in_r²SCAN": {"bader_charge_without_and_with_the_hole_e": [-0.8, -0.09], "species'_gain_of_bader_electrons_with_the_hole": 0.57, "correction_for_the_hole's_images_already_included_eV": -0.01}}, {"line": "F 1s", "atom": "F4", "which_is": "F in MoF6, bonded to Mo", "atoms_like_it_with_itself": 1, "bond_lengths_ang": {"Mo": [1.87]}, "height_over_the_clean_face's_outermost_heavy_atom_ang": 3.8, "binding_energy_eV": {"r²SCAN": 683.09, "RPBE": 683.25, "PBEsol": 683.37}, "shifts": [{"from": "free MoF6's F bonded to Mo", "eV": {"r²SCAN": -5.23, "RPBE": -5.01, "PBEsol": -4.91}, "initial-state_part_in_r²SCAN_eV": -2.46, "final-state_part_in_r²SCAN_eV": -2.77}], "in_r²SCAN": {"bader_charge_without_and_with_the_hole_e": [-0.56, 0.02], "species'_gain_of_bader_electrons_with_the_hole": 0.81, "correction_for_the_hole's_images_already_included_eV": -0.11}}, {"line": "F 1s", "atom": "F5", "which_is": "F in MoF6, bonded to Mo", "atoms_like_it_with_itself": 1, "bond_lengths_ang": {"Mo": [1.85]}, "height_over_the_clean_face's_outermost_heavy_atom_ang": 2.8, "binding_energy_eV": {"r²SCAN": 683.76, "RPBE": 683.86, "PBEsol": 683.99}, "shifts": [{"from": "free MoF6's F bonded to Mo", "eV": {"r²SCAN": -4.55, "RPBE": -4.41, "PBEsol": -4.3}, "initial-state_part_in_r²SCAN_eV": -1.69, "final-state_part_in_r²SCAN_eV": -2.86}], "in_r²SCAN": {"bader_charge_without_and_with_the_hole_e": [-0.57, 0.01], "species'_gain_of_bader_electrons_with_the_hole": 0.71, "correction_for_the_hole's_images_already_included_eV": -0.03}}, {"line": "Ni 2p3/2", "atom": "Ni6", "which_is": "surface Ni bonded to 6 Al and 3 Ni, and to Mo of the species", "atoms_like_it_with_itself": 1, "bond_lengths_ang": {"Al": [2.27, 2.4, 2.49, 2.5, 2.61, 2.61], "Ni": [2.66, 2.66, 2.66], "species Mo": [2.46]}, "height_over_the_clean_face's_outermost_heavy_atom_ang": -0.3, "binding_energy_eV": {"r²SCAN": 852.91, "RPBE": 852.91, "PBEsol": 852.91}, "shifts": [{"from": "the substrate's own line", "eV": {"r²SCAN": 0.03, "RPBE": 0.04, "PBEsol": 0.04}, "initial-state_part_in_r²SCAN_eV": 0.03, "final-state_part_in_r²SCAN_eV": 0.0}], "in_r²SCAN": {"bader_charge_without_and_with_the_hole_e": [-1.82, -1.14], "moment_without_and_with_the_hole_muB": [0.14, 0.02], "correction_for_the_hole's_images_already_included_eV": 0.0}}, {"line": "Al 2p3/2", "atom": "Al7", "which_is": "surface Al bonded to 6 Ni and 3 Al, and to F of the species", "atoms_like_it_with_itself": 4, "bond_lengths_ang": {"Ni": [2.47, 2.49, 2.49, 2.55, 2.65, 2.66], "Al": [2.83, 2.92, 2.99], "species F": [1.82]}, "height_over_the_clean_face's_outermost_heavy_atom_ang": 0.2, "binding_energy_eV": {"r²SCAN": 72.84, "RPBE": 72.89, "PBEsol": 72.87}, "shifts": [{"from": "the substrate's own line", "eV": {"r²SCAN": 0.42, "RPBE": 0.42, "PBEsol": 0.41}, "initial-state_part_in_r²SCAN_eV": 0.42, "final-state_part_in_r²SCAN_eV": 0.0}], "in_r²SCAN": {"bader_charge_without_and_with_the_hole_e": [1.85, 0.48], "range_of_the_like_atoms'_initial-state_shifts_from_this_one_eV": [0.0, 0.08], "correction_for_the_hole's_images_already_included_eV": 0.0}}], "agreement_of_the_functionals": {"shifts_whose_sign_they_agree_on": 6, "shifts_whose_sign_they_disagree_on": 0, "other_shifts_within_0.1_eV_of_zero_in_one_or_more": 1, "their_mean_span": "0.25 eV, or 7% of the shifts' mean size"}, "clean_face's_top_atoms'_binding_energies_in_r²SCAN_eV": ["Al bonded to 6 Ni and 4 Al, 0.0 Å deep: 72.25", "Ni bonded to 6 Al and 4 Ni, 0.2 Å deep: 852.50", "Al bonded to 8 Ni and 6 Al, 2.1 Å deep: 72.27", "Ni bonded to 8 Al and 6 Ni, 2.1 Å deep: 852.83"], "structure": {"about": "In Å, with z along the outward normal. The atoms with lines are numbered, and the rest of the species and the slab's nearest atoms follow.", "cell_ang": [[11.43, 0.0, 0.0], [-5.715, 8.082, 0.0], [0.0, 0.0, 20.0]], "atoms": ["Mo1 0.00 0.00 0.00", "F2 -1.72 -1.35 -0.36", "F3 0.66 1.97 -0.18", "F4 -0.97 0.00 1.60", "F5 1.74 0.00 0.62", "Ni6 -0.27 0.00 -2.45", "Al7 0.99 2.10 -1.97", "F 0.66 -1.97 -0.18", "F -1.72 1.34 -0.35", "Al -1.92 -1.97 -2.01", "Al -1.93 1.97 -2.01", "Al 0.99 -2.10 -1.97", "Al 1.01 0.00 -4.32", "Al -1.92 0.00 -4.20", "Ni 2.42 4.07 -2.37", "Ni -0.53 4.03 -2.39", "Ni 2.39 0.00 -2.36", "Ni -0.46 2.01 -4.19", "Ni -0.46 -2.01 -4.18", "Ni 2.37 2.03 -4.25", "Al 3.81 2.03 -2.14", "Al 0.95 4.05 -4.24", "Ni -3.54 -0.01 -2.41", "Ni 5.19 4.05 -2.39", "Ni 2.41 -4.08 -2.37"]}, "run_times": ["the ground state of a slab in VASP, in PBEsol and then RPBE and then r²SCAN (71 atoms): 4,008 s on 16 vCPUs (AMD EPYC).", "a core hole of a slab in VASP, in PBEsol and then RPBE and then r²SCAN, 7 runs (71 atoms): 2,520 to 6,906 s each on 16 vCPUs (AMD EPYC, Intel Xeon)."]}